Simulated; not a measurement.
{"formula": "Ac2(CN2)Se2", "space_group": "C2/m", "property": "refractive index and optical absorption", "method": {"name": "r²SCAN by independent particles, moved to HSE06's gap, without excitons, local fields, phonons or spin–orbit coupling", "program": "dft", "known_error": "In our tests on 54 crystals with direct gaps over 1.2 eV, it missed the refractive index measured below the gap by 3% on average, while Abbe numbers were about a quarter too high, and absorption near the edge was often only half the measured."}, "notes": ["Local fields, which are strong in a molecule or a molecular ion, would lower the index most along its bonds, and can halve the birefringence.", "The onsets share the error of HSE06's gap. In our tests on 150 semiconductors to which it gave 1 to 4 eV, HSE06 missed the measured gap by 0.3 eV on average, and was up to about 1 eV too narrow in ionic ones.", "Coordinates of k are in the reciprocal axes of the conventional cell.", "The remaining notes are on the crystal's structure and ground state.", "The gap in r²SCAN is typically 20 to 30% too narrow, by our tests."], "structure": {"cell": {"a": 9.997, "b": 4.615, "c": 7.244, "beta": 97.08}, "sites": [["Ac", "4i", 0.3223, 0, 0.2384], ["C", "2a", 0, 0, 0], ["N", "4i", 0.1125, 0, 0.9475], ["Se", "4i", 0.3679, 0, 0.6707]], "relaxed_in": "r²SCAN", "starting_structure": "a calculated one from the Alexandria database"}, "values": {"refractive_index_at_long_wavelengths": 2.26, "electronic_permittivity": 5.09, "refractive_index_at_589_nm": 2.35, "refractive_index_at_589_nm_by_polarisation": {"along b": 2.21, "at 21° from c": 2.29, "at 14° from a": 2.54}, "birefringence_at_long_wavelengths": 0.292, "birefringence_at_589_nm": 0.326, "abbe_number": 18, "onset_of_direct_absorption_at_1_per_μm_eV": 3.96, "onset_above_band_gap_eV": 0.25, "onset_of_direct_absorption_at_10_per_μm_eV": 4.32, "direct_absorption_at_589_nm_per_μm": 0, "efficiency_of_an_ideal_solar_cell_0.5_μm_thick_by_direct_absorption_percent": 0.1}, "ground_state": {"method": "r²SCAN", "program": "dft", "energy_above_hull_meV_per_atom": 0, "magnetic_order": "none"}, "notes_on_the_results": {"notes": ["Every transition is moved up by 0.51 eV, which makes the least direct gap 3.88 eV, as in HSE06. The band gap in HSE06 is 3.71 eV, and without phonons nothing is absorbed between the two.", "The transition across r²SCAN's least direct gap, at a point near k = (1, 0.16, 0), is weak: its Kane energy 2|p|²/m is 0.08 eV, as a mean over polarisations. The first transition at that point whose mean Kane energy is 1 eV or more lies 1.29 eV higher.", "Some polarisation reaches 1 per μm at 3.91 eV, and at 4.03 eV all of them do, a spread of 0.12 eV. The first polarisation lies nearly perpendicular to the ab plane and the last along a, 85° apart.", "Up to 11 eV, the mean ε₂, smoothed by 0.1 eV, has a peak of 9.8 at 6.5 eV."]}, "run_times": {"this_property": ["HSE06 single point with band energies (7 atoms, 30 k-points, bands at 8 k-points): 15 s on 16 vCPUs (Intel Xeon).", "r²SCAN single point with independent-particle optics, 2 runs (7 atoms, 96 k-points): 23 s (1 k-point for the optics, 39 empty bands) and 7.2 min (56 empty bands, k·p interpolation between the k-points) on 4 vCPUs (Intel Xeon).", "Together these used 34 vCPU-minutes."]}}